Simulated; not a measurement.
{"material": "amorphous Ta₂O₅", "defect": "interstitial Cl", "method": "These results are calculated by density functional theory, in the hybrid HSE06 unless a key names another functional. The film is modelled by 6 periodic cells, with no surface, which were chosen from 8 for a low energy and a wide gap. First the learned potential PET-MAD-S 1.6 quenched them from the melt at about 70 K/ps, with springs to keep hot anions from pairing. r²SCAN then aged each by keeping whichever of over 100 local disturbances lowered it, and r²SCAN+rVV10 relaxed it to zero stress. Plain r²SCAN then relaxed its atoms once more. Each site is a random hollow of a cell. The film only relaxes about the defect, and isn't melted or annealed with it, so an impurity that was there during growth may be bonded otherwise. The search can move the defect by a bond or more, and to another place at each charge. Our plane-wave PAW DFT code relaxed each charge at fixed volume and spin, first in r²SCAN (500 eV) from distorted starts and from the neighbouring charges' structures, and then in HSE06 (450 eV) from the best of those, at Γ. Spin–orbit coupling and zero-point motion are left out. Charged cells have Kumagai and Oba's correction, and vertical levels that of Gake et al., both in our own code, with the film's dielectric constants from perturbation theory in r²SCAN, at Γ in one to three of its cells.", "known_error": "In our tests, mostly on vacancies, H and main-group guests in oxides and nitrides, a site's thermodynamic level in HSE06 moved by 0.05 eV in VASP at the same structures (root mean square), by 0.2 in a cell four times as large, and by 0.2 with 60% more starts, which moved a mean of six sites by 0.1. Most hardly moved, and a few by 1 eV or more. Those starts moved HSE06's vertical levels by 0.4 eV, and formation energies in both HSE06 and r²SCAN by 0.2, apart from two sites in Si₃N₄. Where we compared them, HSE06's gaps of such cells lay from about 1.5 eV under measured ones (SiO₂ and AlN) to about 1 over (Nb₂O₅), so whether a level near an edge is in a real film's gap isn't settled.", "check_against_measurements": "In HSE06, eleven vertical levels in amorphous oxides were 0.9 eV from measured absorption, photoemission and detrapping energies (root mean square), which misses our bar of 0.6, though an absorption also has the attraction that these leave out. The error in a change was 1.2 eV, against 2.1 for predicting none. HSE06's thermodynamic levels in two silicate glasses failed against redox potentials in melts: under 80% of pairs were in order, and changes were worse than predicting none. A melt compensates each charge and these cells don't, and the errors follow the defect's charge, by about 1 eV for each unit.", "definitions": "A level is the Fermi level at which two relaxed charges are equal in energy, whatever barrier lies between them. A vertical level keeps the atoms of its first charge, and has no attraction between electron and hole. Each method's edges are its own highest filled and lowest empty levels of the same cell with nothing added. They can be tail states, and they and the film's own traps can lie on the miscoordinated atoms that a fast quench leaves. U is the level at which a charge gains an electron less that at which it loses one. It is given only at sites where every carrier is on or beside the defect, so its mean needn't be the difference of the mean levels. A carrier counts as spread if under about half of it lies in a sphere of 15 atoms' volume. So small a cell can't hold a shallow, hydrogen-like state. A state with no unpaired electron is spin-restricted. Each method has its own state of each charge, which is the lowest that it found, except that one with a spread carrier has to be 0.7 eV lower to count, and one with a carrier trapped elsewhere 0.5 eV. Charges that weren't tried can be lower, as the film itself can trap further carriers. A bond is any contact within 0.45 Å of the covalent radii's sum that no third atom bridges at over 80°. Formation energies have the Fermi level at the method's own valence edge, and exchange atoms with Cl₂ molecules. They leave out what the glass itself gained, where undoing the defect shows a gain. An atom's spin or share is that in its Voronoi cell.", "charges_tried": ["+1", "0", "−1"], "site": "5 of 6", "place_angstrom": [10.09, 4.78, 9.44], "the_host_cells_atoms_by_number_of_bonds_in_r2scan": {"O": {"2": 46, "3": 28, "4": 1}, "Ta": {"5": 4, "6": 22, "7": 4}}, "structure_before_relaxing_made_from_the_r2scan_host": {"lattice_angstrom": [[11.188, -0.169, 0.145], [-0.169, 11.082, -0.002], [0.145, -0.003, 11.201]], "positions_angstrom": {"O1": [6.1, 0.51, 3.44], "O2": [3.11, 2.19, 7.35], "O3": [4.38, 4.87, 0.02], "O4": [6.13, 5.09, 5.58], "O5": [0.82, 10.47, 2.0], "O6": [4.6, 9.61, 4.82], "O7": [9.09, 10.78, 1.97], "O8": [0.57, 0.98, 8.39], "O9": [0.73, 4.13, 7.54], "O10": [9.71, 7.68, 3.4], "O11": [3.5, 2.63, 1.59], "O12": [9.59, 8.35, 9.29], "O13": [4.01, 9.97, 1.25], "O14": [8.76, 10.92, 9.41], "O15": [4.6, 9.09, 10.07], "O16": [3.33, 5.51, 2.93], "O17": [3.1, 0.1, 9.02], "O18": [5.71, 1.5, 1.23], "O19": [4.59, 2.23, 10.13], "O20": [6.05, 4.83, 8.09], "O21": [6.39, 0.8, 9.21], "O22": [9.71, 0.14, 6.88], "O23": [9.81, 6.3, 5.38], "O24": [10.11, 3.0, 6.06], "O25": [3.86, 6.84, 5.2], "O26": [0.37, 4.98, 4.87], "O27": [10.15, 3.55, 3.37], "O28": [6.95, 10.17, 12.5], "O29": [2.79, 3.98, 9.33], "O30": [-0.03, 6.55, 7.56], "O31": [8.14, 2.35, 8.05], "O32": [9.14, 8.61, 0.85], "O33": [0.93, 9.66, 8.52], "O34": [7.57, 3.11, 5.21], "O35": [7.09, 9.66, 7.77], "O36": [0.01, 6.6, 10.35], "O37": [0.49, 1.55, 3.14], "O38": [0.89, 6.17, 2.88], "O39": [8.79, 1.08, 3.94], "O40": [1.52, 7.44, 5.15], "O41": [5.89, 5.18, 2.36], "O42": [2.36, 9.25, 3.44], "O43": [8.45, 7.59, 7.0], "O44": [1.82, 1.86, 10.88], "O45": [2.09, 7.64, 9.39], "O46": [1.74, 10.23, 5.74], "O47": [2.69, 7.3, 1.06], "O48": [7.92, 6.28, 9.79], "O49": [4.79, 10.83, 7.16], "O50": [7.19, 0.45, 6.14], "O51": [6.9, 3.79, 10.48], "O52": [0.43, 8.21, 1.3], "O53": [1.65, 4.66, 0.56], "O54": [2.71, 4.32, 5.5], "O55": [5.72, 6.98, 11.16], "O56": [10.16, 5.57, 1.59], "O57": [7.99, 1.14, 0.3], "O58": [3.09, 0.8, 3.71], "O59": [7.5, 2.82, 2.52], "O60": [0.53, 1.07, 5.44], "O61": [8.24, 5.35, 3.58], "O62": [7.25, 9.03, 10.39], "O63": [5.06, 3.07, 3.88], "O64": [3.33, 8.65, 7.23], "O65": [7.87, 9.23, 5.02], "O66": [10.68, -0.37, -0.19], "O67": [5.18, 7.85, 2.11], "O68": [5.91, 7.12, 8.54], "O69": [3.61, 5.64, 7.52], "O70": [5.64, 2.48, 7.24], "O71": [10.62, 9.77, 4.23], "O72": [2.04, 9.85, 10.88], "O73": [10.64, 8.9, 6.71], "O74": [8.71, 4.79, 7.34], "O75": [5.92, 7.94, 6.22], "Ta76": [8.67, 10.23, 11.2], "Ta77": [4.54, 1.67, 2.87], "Ta78": [6.48, 2.0, 10.72], "Ta79": [6.83, 4.14, 3.71], "Ta80": [2.9, 3.38, -0.1], "Ta81": [3.0, 8.69, 5.35], "Ta82": [2.57, 3.99, 7.44], "Ta83": [1.21, 0.3, 10.06], "Ta84": [7.77, 7.99, 8.67], "Ta85": [10.18, 5.46, 3.55], "Ta86": [0.65, 6.26, 0.85], "Ta87": [8.11, 0.46, 7.83], "Ta88": [3.06, 9.19, 9.05], "Ta89": [5.53, 8.94, 0.55], "Ta90": [11.35, 10.69, 7.07], "Ta91": [5.21, 6.3, 6.72], "Ta92": [6.24, 5.57, 9.9], "Ta93": [4.51, 6.12, 1.58], "Ta94": [7.18, 3.6, 6.96], "Ta95": [10.26, 9.18, 2.29], "Ta96": [4.57, 1.22, 8.19], "Ta97": [10.3, 2.02, 4.45], "Ta98": [7.61, 0.88, 2.38], "Ta99": [10.47, 4.8, 6.7], "Ta100": [0.14, 7.77, 8.89], "Ta101": [9.44, 8.26, 5.37], "Ta102": [1.36, 0.01, 3.9], "Ta103": [2.2, 5.79, 4.43], "Ta104": [6.16, 9.85, 5.91], "Ta105": [2.3, 9.15, 1.49], "Cl106": [10.09, 4.78, 9.44]}}, "gap_in_hse06_ev": 4.89, "gap_in_r2scan_ev": 3.77, "levels": [{"charges": "+1/0", "above_valence_edge_in_hse06_ev": 2.65, "below_conduction_edge_in_hse06_ev": 2.24, "above_valence_edge_in_r2scan_ev": 1.66}, {"charges": "0/−1", "above_valence_edge_in_hse06_ev": 1.67, "below_conduction_edge_in_hse06_ev": 3.22, "above_valence_edge_in_r2scan_ev": 0.88}, {"charges": "+1/−1", "above_valence_edge_in_hse06_ev": 2.16, "below_conduction_edge_in_hse06_ev": 2.73, "above_valence_edge_in_r2scan_ev": 1.27}], "vertical_levels": [{"from_charge": "0", "to_charge": "−1", "above_valence_edge_in_hse06_ev": 3.73, "below_conduction_edge_in_hse06_ev": 1.16}, {"from_charge": "−1", "to_charge": "0", "above_valence_edge_in_hse06_ev": 0.48, "below_conduction_edge_in_hse06_ev": 4.41}], "u_by_charge_in_hse06_ev": {"0": -0.99}, "states_in_hse06": [{"charge": "+1", "unpaired_electrons": 0, "carriers": "on or beside the defect", "lowest_of_the_charges_tried_at_fermi_levels": "below 2.16 eV", "formation_energy_in_hse06_ev": -1.33, "formation_energy_in_r2scan_ev": -0.7, "correction_included_in_hse06_ev": 0.22, "bonds_of_the_added_Cl": "O at 1.65 Å", "new_bonds_between_anions": ["O56–Cl106 at 1.65 Å"], "other_minima": [{"uncorrected_energy_over_this_in_hse06_ev": 0.27, "unpaired_electrons": 0}], "unpaired_electrons_tried_in_either_method": [0, 2], "starts": {"HSE06": 2, "r²SCAN": 28}, "largest_force_ev_per_angstrom": 0.041, "relaxed_positions_of_atoms_that_moved_over_0.15_angstrom": {"Ta86": [0.91, 6.33, 0.81], "Cl106": [9.3, 4.64, 11.78]}}, {"charge": "0", "unpaired_electrons": 1, "carriers": "on or beside the defect", "formation_energy_in_hse06_ev": 1.32, "formation_energy_in_r2scan_ev": 0.96, "bonds_of_the_added_Cl": "none", "atoms_with_most_spin": [{"atom": "Cl106", "spin": 0.82}, {"atom": "O57", "spin": 0.15, "from_the_added_atom_angstrom": 2.5, "bonds": "Ta at 2.05, Ta at 2.12, Ta at 2.18 Å"}], "unpaired_electrons_tried_in_either_method": [1], "starts": {"HSE06": 2, "r²SCAN": 29}, "largest_force_ev_per_angstrom": 0.041, "relaxed_positions_of_atoms_that_moved_over_0.15_angstrom": {"Cl106": [9.95, 2.81, 10.98]}}, {"charge": "−1", "unpaired_electrons": 0, "lowest_of_the_charges_tried_at_fermi_levels": "above 2.16 eV", "formation_energy_in_hse06_ev": 2.98, "formation_energy_in_r2scan_ev": 1.84, "correction_included_in_hse06_ev": -0.07, "bonds_of_the_added_Cl": "Ta at 2.42 Å", "other_minima": [{"uncorrected_energy_over_this_in_hse06_ev": 0.12, "unpaired_electrons": 0}], "unpaired_electrons_tried_in_either_method": [0], "starts": {"HSE06": 2, "r²SCAN": 16}, "largest_force_ev_per_angstrom": 0.033, "relaxed_positions_of_atoms_that_moved_over_0.15_angstrom": {"O2": [3.08, 1.98, 7.24], "O9": [0.99, 4.02, 7.28], "O26": [0.41, 5.05, 5.02], "O29": [2.92, 3.84, 9.23], "O36": [0.03, 6.75, 10.43], "O54": [2.89, 4.29, 5.39], "O70": [5.5, 2.56, 7.3], "O74": [8.54, 4.83, 7.12], "Ta82": [2.75, 3.85, 7.29], "Ta99": [10.44, 4.7, 6.94], "Cl106": [10.19, 3.98, 9.23]}}]}